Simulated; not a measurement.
{"formula": "Ru2Ge3", "space_group": "Pbcn", "property": "dielectric response", "method": {"name": "r²SCAN perturbation theory, at 0 K", "program": "dft", "known_error": "In our tests against measurements, in r²SCAN, electronic permittivities over 5, in transition metals' compounds, were typically 16% too high (12 crystals), and static ones over 40 were from 6 to 130% too high, the largest worst (8, mostly measured at room temperature)."}, "notes": ["In our tests on crystals that have gaps under 1.5 eV and no Pb or Bi, the electronic permittivity was up to 40% off.", "The indices and the reflectance, at normal incidence, hold well below the gap and above the vibrations, and the polarisability is by Clausius and Mossotti's relation. A single permittivity is a mean over directions, and the single index and the reflectance follow from the mean electronic permittivity. The principal indices are listed lowest first, and the birefringence is their spread.", "Tensors have x along a and y in the plane of a and b, and a Born tensor is that of the atom at its site's listed position, with a row for each direction of the field. An element's sites are numbered in the structure's order.", "The listed frequencies are harmonic, at Γ and transverse, with each degenerate set given once. Stability away from Γ wasn't calculated.", "The remaining notes are on the crystal's structure and ground state.", "In an intermetallic compound, boride, carbide or silicide of a transition metal, the gap in r²SCAN can be too wide as well as too narrow."], "caution": "Some of these results are doubtful; see the notes after them.", "structure": {"cell": {"a": 11.462, "b": 9.248, "c": 5.726}, "sites": [["Ru", "4c", 0, 0.0434, 0.25], ["Ru", "4c", 0, 0.5741, 0.25], ["Ru", "8d", 0.2462, 0.1877, 0.2414], ["Ge", "8d", 0.074, 0.2158, 0.9591], ["Ge", "8d", 0.1344, 0.3989, 0.4025], ["Ge", "8d", 0.1749, 0.0666, 0.5878]], "relaxed_in": "r²SCAN", "starting_structure": "a calculated one from the Materials Project"}, "values": {"static_permittivity": 74.1, "electronic_permittivity": 23.1, "ionic_permittivity": 51.0, "refractive_index": 4.8, "principal_refractive_indices": [4.713, 4.719, 4.972], "birefringence": 0.259, "reflectance_below_the_gap": 0.429, "electronic_polarisability_Å3_per_formula_unit": 15.9, "static_permittivity_tensor": [[58.1, 0, 0], [0, 107, 0], [0, 0, 57.1]], "electronic_permittivity_tensor": [[22.3, 0, 0], [0, 24.7, 0], [0, 0, 22.2]], "born_charges_e": [{"site": "Ru1", "mean": -5.88, "tensor": [[-5.32, 0, -0.79], [0, -6.16, 0], [-0.75, 0, -6.16]]}, {"site": "Ru2", "mean": -6.16, "tensor": [[-6.39, 0, 0.42], [0, -6.12, 0], [0.51, 0, -5.97]]}, {"site": "Ru3", "mean": -6.49, "tensor": [[-6.21, -0.6, -0.19], [-0.1, -7.24, -0.13], [-0.18, -0.18, -6.01]]}, {"site": "Ge1", "mean": 4.18, "tensor": [[3.97, 0.4, 0.33], [0.51, 4.48, -0.56], [0.2, -0.27, 4.08]]}, {"site": "Ge2", "mean": 4.25, "tensor": [[4.19, -0.25, -0.02], [-0.59, 4.46, -0.21], [-0.22, -0.28, 4.09]]}, {"site": "Ge3", "mean": 4.08, "tensor": [[3.9, 0.48, 0.15], [0.53, 4.43, -0.32], [0.34, -0.29, 3.91]]}], "infrared_active_frequencies_cm-1": [64, 75, 82, 91, 97, 107, 123, 125, 127, 132, 138, 138, 142, 144, 148, 161, 166, 173, 175, 181, 187, 190, 196, 202, 202, 214, 219, 229, 231, 236, 238, 242, 242, 253, 262, 265, 286, 296, 296, 305, 308, 309, 328], "permittivity_that_each_adds": [23.6, 0.99, 3.68, 0.01, 6.15, 3.1, 0.0, 0.04, 0.05, 1.21, 0.01, 0.01, 0.05, 0.18, 0.63, 0.0, 0.2, 0.06, 0.02, 1.54, 0.03, 0.36, 0.05, 0.12, 0.3, 0.45, 0.03, 0.81, 0.15, 0.0, 0.33, 0.35, 1.68, 0.26, 0.01, 0.14, 1.06, 1.41, 0.46, 0.71, 0.2, 0.48, 0.08], "other_optical_frequencies_cm-1": [54, 65, 72, 76, 85, 86, 92, 104, 109, 111, 114, 117, 120, 128, 129, 139, 139, 139, 141, 148, 152, 154, 157, 168, 170, 171, 171, 174, 175, 175, 175, 178, 178, 187, 189, 190, 194, 196, 198, 199, 200, 207, 207, 209, 209, 211, 216, 218, 222, 224, 227, 228, 232, 232, 249, 250, 253, 255, 263, 277, 277, 280, 285, 288, 294, 295, 296, 304, 307, 312, 315, 321, 321, 322], "highest_polar_longitudinal_frequency_cm-1": 347}, "ground_state": {"method": "r²SCAN", "program": "dft", "energy_above_hull_meV_per_atom": 0, "magnetic_order": "none"}, "notes_on_the_results": {"notes": ["The k-mesh may be coarse for the vibrations. It wasn't refined further, since a small error in their forces would change the static permittivity by under 4%.", "The least direct gap is only 0.53 eV in r²SCAN, whose gaps are usually too narrow, so the electronic permittivity and the figures that grow with it may be too large. In our tests r²SCAN's ε∞ was 7% above measurement in GaAs, but 29% in Cu₂O, whose band edge has d states.", "Of the 51.0 that the ions add to the mean permittivity, 23.6 comes from the vibration at 64 cm⁻¹ (kinetic energy 81% Ge and 19% Ru) and 6.15 from that at 97 cm⁻¹ (54% Ge and 46% Ru). The polar vibrations' mean frequency, weighted by what each adds and taken over inverse squares, is 81 cm⁻¹.", "The lowest optical vibration's kinetic energy is 94% Ge, and the highest one's 61% Ge and 39% Ru.", "The structure's symmetry forbids piezoelectricity."]}, "run_times": {"this_property": ["r²SCAN DFPT Γ-point phonons, permittivity and Born charges with their ground state (40 atoms, 72 k-points, further k-points of its own for the field's response): 22 min on 16 vCPUs (AMD EPYC)."]}}